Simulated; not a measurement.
{"formula": "CsRbB2Br8", "space_group": "P-3", "property": "relaxed structure and formation energy", "method": {"name": "r²SCAN+rVV10", "program": "dft"}, "notes": ["The hull is built from a list of measured and predicted phases of these elements, in the same method. Most of those were relaxed by a learned potential and then loosely by DFT, which in a few left the potential's cell as it was.", "A label such as Br1 counts that element's sites, in the structure's order.", "Our list of phases has no other structure of this formula, so none was compared.", "The gap of a halide in r²SCAN+rVV10 is typically 25 to 35% too narrow, by our tests."], "structure": {"cell": {"a": 6.61, "c": 10.296}, "sites": [["Cs", "1a", 0, 0, 0], ["Rb", "1b", 0, 0, 0.5], ["B", "2d", "1/3", "2/3", 0.2233], ["Br", "2d", "1/3", "2/3", 0.0275], ["Br", "6g", 0.02, 0.408, 0.2877]], "relaxed_in": "r²SCAN+rVV10", "before_relaxation": {"source": "a calculated one from the Alexandria database", "space_group": "P-3", "cell": {"a": 6.814, "c": 11.086}, "sites": [["Cs", "1a", 0, 0, 0], ["Rb", "1b", 0, 0, 0.5], ["B", "2d", "1/3", "2/3", 0.2307], ["Br", "2d", "1/3", "2/3", 0.047], ["Br", "6g", 0.0303, 0.4093, 0.2895]]}}, "values": {"formation_energy_eV_per_atom": -1.087, "energy_above_hull_meV_per_atom": 14, "cohesive_energy_eV_per_atom": 3.26, "band_gap_eV": 5.26, "gap_is_direct": false, "least_direct_gap_eV": 5.29, "density_g_per_cm3": 3.75, "volume_Å3_per_atom": 32.47, "magnetic_order": "none", "dimensions_of_bonding": 3, "is_polar": false, "nearest_neighbours_Å": {"B–Br": 2.02, "Rb–Br": 3.42, "Cs–Br": 3.83}, "neighbours": {"Cs": "12 Br (6 at 3.83 and 6 at 3.96 Å) [CsBr₁₂ cuboctahedron]", "Rb": "6 Br at 3.42 Å [RbBr₆ octahedron, angles 84 to 96°]", "B": "4 Br (1 at 2.02 and 3 at 2.03 Å)", "Br1": "1 B at 2.02 Å and 3 Cs at 3.83 Å", "Br2": "1 B at 2.03 Å, 1 Rb at 3.42 Å and 1 Cs at 3.96 Å"}, "lowest_mixture_of_other_formulas": [{"formula": "CsBBr4", "space_group": "P2_1/c", "share_of_atoms": 0.5, "formation_energy_eV_per_atom": -1.124, "structure_is_by_analogy": true}, {"formula": "RbBBr4", "space_group": "Pnma", "share_of_atoms": 0.5, "formation_energy_eV_per_atom": -1.079, "structure_is_by_analogy": true}], "energy_above_that_mixture_meV_per_atom": 14}, "notes_on_the_results": {"notes": ["DFT reaches this structure both by itself and after a learned potential has taken the relaxation's first steps. No distortion of lower symmetry was looked for, except any that an order of spins or orbitals brings, so the crystal may be unstable against one.", "The formation energy is relative to bcc Cs, bcc Rb, α-rhombohedral B and solid Br₂.", "No moments survive from a start with parallel spins.", "The band gap is indirect, from A to Γ. The least direct gap lies at Γ."], "on_the_method": {"known_error": "On compounds with a large volume per atom in our tests, it missed measured formation enthalpies by 0.06 eV per atom and volumes by 1.7% on average. Its competing phases and elements may have used any of our builds. Put on one zero, their energies agreed within 0.13 meV per atom in nine of ten, but about one magnetic run in fifty ended in another state."}}, "run_times": {"relaxation_and_ground_state": ["The learned potential PET-MAD, first guess at the structure, which DFT may not use (12 atoms): 14 s on 4 vCPUs (AMD EPYC).", "r²SCAN+rVV10 single point, 2 runs (12 atoms, spin-polarised): 7 s (24 k-points) and 7 s (32 k-points) on 4 vCPUs (AMD EPYC).", "r²SCAN+rVV10 single point (12 atoms, 150 k-points): 4 s on 16 vCPUs (AMD EPYC).", "r²SCAN+rVV10 relaxation (12 atoms, 24 k-points, 7 steps): 8 s on 16 vCPUs (Intel Xeon).", "r²SCAN+rVV10 relaxation, 2 runs (12 atoms, 18 k-points): 4 s (2 steps) and 7 s (5 steps) on 4 vCPUs (AMD EPYC).", "r²SCAN+rVV10 single point with band energies (12 atoms, 24 k-points, bands at 50 k-points): 7 s on 16 vCPUs (Intel Xeon).", "r²SCAN+rVV10 single point with band energies (12 atoms, 24 k-points, bands at 8 k-points): 4 s on 4 vCPUs (AMD EPYC).", "Together these used 7.9 vCPU-minutes."]}}